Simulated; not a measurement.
{"series": "ZrO2 with n La on cation sites, n Sc on cation sites and n anion vacancies, in a cell of 32 formula units, stress-free", "what_changes": "the number n", "about": "These values are gathered from the members' own records, and the series may have further members that aren't given here. A pair of members is compared in the methods that have both. The methods disagree on it if two put it in opposite orders, each by more than any stated margin, and it's otherwise too close to tell if one is within that margin. Signs are counted likewise. A percentage is null where the mean size is within the margin. Agreement between methods doesn't show that they're right.", "quantities": [{"quantity": "the monoclinic (P2₁/c) phase's energy over the polar phase's, in meV per formula unit", "methods_and_checks": ["DFT, from structures that the learned potential PET-MAD proposed. Each semilocal functional has its own relaxations, and any other method is a single point on those of r²SCAN+rVV10. The nearest checks against measurements follow, for r²SCAN+rVV10. The tetragonal phase's energy over the monoclinic's at 0 K, against the heats of that change in hot HfO2 and ZrO2: 28% too high on 2 values (mark 30%); the change is 98% off. This missed our marks. Whether the dopants with which one lab found a high remanent polarisation (Y, La, Sr, Ba, Nd, Sm and Er) favour polar over monoclinic HfO2, at 6.25%, more than those with a low one (Al, Ga, In, Mg, Co and Ni): 42 of 42 pairs go the right way. This met our marks. The order within either group wasn't tested. Which way HfO2's phases move with more Y, Sr, Ba, Mg or Ce, against experiment: 5 of 6 go the right way. This met our marks. The wrong one is Mg's."], "members": [{"member": "n = 0 (Zr32O64)", "r²SCAN+rVV10": -34.2, "r²SCAN": -50.4, "PBEsol": -52.7, "LDA": -39.5, "HSE06": -62.7, "RPA@r²SCAN": -39.3}, {"member": "n = 1 (Zr30LaScO63)", "r²SCAN+rVV10": -21.1, "r²SCAN": -37.0, "PBEsol": -38.4, "LDA": -24.9, "HSE06": -48.9}, {"member": "n = 2 (Zr28La2Sc2O62)", "note": "Its own record lists a doubt. Of two searches for the stress-free polar phase, before any neutral vacancy was added, the less distorted cell was kept, which lay 11% of the way to another phase or variant. The other, at 34%, was 7 meV per formula unit lower in r²SCAN+rVV10.", "r²SCAN": -30.8, "PBEsol": -32.2, "LDA": -20.0, "HSE06": -41.8}]}, {"quantity": "the tetragonal (P4₂/nmc) phase's energy over the polar phase's, in meV per formula unit", "methods_and_checks": ["DFT, from structures that the learned potential PET-MAD proposed. Each semilocal functional has its own relaxations, and any other method is a single point on those of r²SCAN+rVV10. The nearest checks against measurements follow, for r²SCAN+rVV10. The tetragonal phase's energy over the monoclinic's at 0 K, against the heats of that change in hot HfO2 and ZrO2: 28% too high on 2 values (mark 30%); the change is 98% off. This missed our marks. Whether the dopants with which one lab found a high remanent polarisation (Y, La, Sr, Ba, Nd, Sm and Er) favour polar over monoclinic HfO2, at 6.25%, more than those with a low one (Al, Ga, In, Mg, Co and Ni): 42 of 42 pairs go the right way. This met our marks. The order within either group wasn't tested. Which way HfO2's phases move with more Y, Sr, Ba, Mg or Ce, against experiment: 5 of 6 go the right way. This met our marks. The wrong one is Mg's."], "members": [{"member": "n = 0 (Zr32O64)", "r²SCAN+rVV10": 26.8, "r²SCAN": 30.4, "PBEsol": 26.0, "LDA": 10.1, "HSE06": 31.7, "RPA@r²SCAN": 24.3}, {"member": "n = 1 (Zr30LaScO63)", "r²SCAN+rVV10": 7.3, "r²SCAN": 9.9, "PBEsol": 4.8, "LDA": -11.1, "HSE06": 9.2}, {"member": "n = 2 (Zr28La2Sc2O62)", "note": "Its own record lists a doubt. Of two searches for the stress-free polar phase, before any neutral vacancy was added, the less distorted cell was kept, which lay 11% of the way to another phase or variant. The other, at 34%, was 7 meV per formula unit lower in r²SCAN+rVV10. The cell that is listed as tetragonal is so only on average. It has distorted with the cell's own period, and only 62% of the Hf and Zr that could have eight bonds keep them. An undistorted tetragonal phase would lie higher.", "r²SCAN": -20.4, "PBEsol": -25.4, "LDA": -39.2, "HSE06": -18.9}]}, {"quantity": "the polar phase's gap, in eV", "methods_and_checks": ["DFT, from structures that the learned potential PET-MAD proposed. Each semilocal functional has its own relaxations, and any other method is a single point on those of r²SCAN+rVV10. The gap counts a defect's level. The nearest checks against measurements follow. The HSE06 gap, against a film of Hf0.5Zr0.5O2: 6% too high on 1 value (mark 10%). This met our marks."], "members": [{"member": "n = 0 (Zr32O64)", "r²SCAN+rVV10": 4.4, "r²SCAN": 4.4, "PBEsol": 3.87, "LDA": 3.9, "HSE06": 5.52, "G₀W₀@r²SCAN": 5.76}, {"member": "n = 1 (Zr30LaScO63)", "r²SCAN+rVV10": 3.8, "r²SCAN": 3.83, "PBEsol": 3.35, "LDA": 3.33, "HSE06": 4.85}, {"member": "n = 2 (Zr28La2Sc2O62)", "note": "Its own record lists a doubt. Of two searches for the stress-free polar phase, before any neutral vacancy was added, the less distorted cell was kept, which lay 11% of the way to another phase or variant. The other, at 34%, was 7 meV per formula unit lower in r²SCAN+rVV10.", "r²SCAN+rVV10": 3.82, "r²SCAN": 3.88, "PBEsol": 3.4, "LDA": 3.37, "HSE06": 4.91}], "agreement": {"margin": 0.03, "all methods": {"on_each_member's_sign": {"agree": 3, "disagree": 0}, "on_each_pair's_order": {"agree": 2, "disagree": 0, "too_close_to_tell": 1}}, "r²SCAN against r²SCAN+rVV10": {"on_each_member's_sign": {"agree": 3, "disagree": 0}, "on_each_pair's_order": {"agree": 2, "disagree": 0, "too_close_to_tell": 1}, "mean_difference": 0.03, "mean_absolute_difference_as_percent_of_the_mean_size": 0.7, "mean_absolute_difference_in_changes_between_members_as_percent_of_their_mean_size": 10.0}, "PBEsol against r²SCAN+rVV10": {"on_each_member's_sign": {"agree": 3, "disagree": 0}, "on_each_pair's_order": {"agree": 2, "disagree": 0, "too_close_to_tell": 1}, "mean_difference": -0.467, "mean_absolute_difference_as_percent_of_the_mean_size": 11.6, "mean_absolute_difference_in_changes_between_members_as_percent_of_their_mean_size": 18.3}, "LDA against r²SCAN+rVV10": {"on_each_member's_sign": {"agree": 3, "disagree": 0}, "on_each_pair's_order": {"agree": 2, "disagree": 0, "too_close_to_tell": 1}, "mean_difference": -0.473, "mean_absolute_difference_as_percent_of_the_mean_size": 11.8, "mean_absolute_difference_in_changes_between_members_as_percent_of_their_mean_size": 8.3}, "HSE06 against r²SCAN+rVV10": {"on_each_member's_sign": {"agree": 3, "disagree": 0}, "on_each_pair's_order": {"agree": 2, "disagree": 0, "too_close_to_tell": 1}, "mean_difference": 1.09, "mean_absolute_difference_as_percent_of_the_mean_size": 27.1, "mean_absolute_difference_in_changes_between_members_as_percent_of_their_mean_size": 11.7}}}, {"quantity": "the barrier to uniform reversal by the tetragonal structure, in meV per formula unit", "methods_and_checks": ["DFT, from structures that the learned potential PET-MAD proposed. Each semilocal functional has its own relaxations, and any other method is a single point on those of r²SCAN+rVV10. A barrier is its top over the starting state, so it leaves out the larger climb from any lower structure on the way. Barriers have no measured values. The nearest checks against measurements follow, for r²SCAN+rVV10. The steepest slope of a uniform reversal's energy against its polarisation, on the route where it's least, against the coercive fields along c of (111) HfO2 films with Ce, Y or Zr: 7.7 times as large on 5 values (mark 50%). This missed our marks. Films switch by nuclei and moving walls."], "members": [{"member": "n = 0 (Zr32O64)", "r²SCAN+rVV10": 42.2, "r²SCAN": 40.8, "PBEsol": 41.5, "LDA": 39.0, "HSE06": 41.1, "RPA@r²SCAN": 45.6}, {"member": "n = 1 (Zr30LaScO63)", "r²SCAN+rVV10": 36.0, "r²SCAN": 33.8, "PBEsol": 33.2, "LDA": 31.5, "HSE06": 32.0}, {"member": "n = 2 (Zr28La2Sc2O62)", "note": "No value, as the reversed state relaxed to a structure nearer to the tetragonal phase."}], "agreement": {"margin": 2.0, "all methods": {"on_each_member's_sign": {"agree": 2, "disagree": 0}, "on_each_pair's_order": {"agree": 1, "disagree": 0}}, "r²SCAN against r²SCAN+rVV10": {"on_each_member's_sign": {"agree": 2, "disagree": 0}, "on_each_pair's_order": {"agree": 1, "disagree": 0}, "mean_difference": -1.8, "mean_absolute_difference_as_percent_of_the_mean_size": 4.6, "mean_absolute_difference_in_changes_between_members_as_percent_of_their_mean_size": 12.9}, "PBEsol against r²SCAN+rVV10": {"on_each_member's_sign": {"agree": 2, "disagree": 0}, "on_each_pair's_order": {"agree": 1, "disagree": 0}, "mean_difference": -1.75, "mean_absolute_difference_as_percent_of_the_mean_size": 4.5, "mean_absolute_difference_in_changes_between_members_as_percent_of_their_mean_size": 33.9}, "LDA against r²SCAN+rVV10": {"on_each_member's_sign": {"agree": 2, "disagree": 0}, "on_each_pair's_order": {"agree": 1, "disagree": 0}, "mean_difference": -3.85, "mean_absolute_difference_as_percent_of_the_mean_size": 9.8, "mean_absolute_difference_in_changes_between_members_as_percent_of_their_mean_size": 21.0}, "HSE06 against r²SCAN+rVV10": {"on_each_member's_sign": {"agree": 2, "disagree": 0}, "on_each_pair's_order": {"agree": 1, "disagree": 0}, "mean_difference": -2.55, "mean_absolute_difference_as_percent_of_the_mean_size": 6.5, "mean_absolute_difference_in_changes_between_members_as_percent_of_their_mean_size": 46.8}}}, {"quantity": "the barrier to uniform reversal across the cation planes, in meV per formula unit", "methods_and_checks": ["DFT, from structures that the learned potential PET-MAD proposed. Each semilocal functional has its own relaxations, and any other method is a single point on those of r²SCAN+rVV10. A barrier is its top over the starting state, so it leaves out the larger climb from any lower structure on the way. Barriers have no measured values. The nearest checks against measurements follow, for r²SCAN+rVV10. The steepest slope of a uniform reversal's energy against its polarisation, on the route where it's least, against the coercive fields along c of (111) HfO2 films with Ce, Y or Zr: 7.7 times as large on 5 values (mark 50%). This missed our marks. Films switch by nuclei and moving walls."], "members": [{"member": "n = 0 (Zr32O64)", "r²SCAN+rVV10": 129.1, "r²SCAN": 142.4, "PBEsol": 134.8, "LDA": 130.7, "HSE06": 163.8, "RPA@r²SCAN": 144.0}, {"member": "n = 1 (Zr30LaScO63)", "r²SCAN+rVV10": 124.5, "r²SCAN": 135.4, "PBEsol": 128.5, "LDA": 126.3, "HSE06": 154.6}, {"member": "n = 2 (Zr28La2Sc2O62)", "note": "Its own record lists a doubt. Of two searches for the stress-free polar phase, before any neutral vacancy was added, the less distorted cell was kept, which lay 11% of the way to another phase or variant. The other, at 34%, was 7 meV per formula unit lower in r²SCAN+rVV10.", "r²SCAN+rVV10": 125.4, "r²SCAN": 135.2, "PBEsol": 126.5, "LDA": 125.1, "HSE06": 152.4}], "agreement": {"margin": 2.0, "all methods": {"on_each_member's_sign": {"agree": 3, "disagree": 0}, "on_each_pair's_order": {"agree": 2, "disagree": 0, "too_close_to_tell": 1}}, "r²SCAN against r²SCAN+rVV10": {"on_each_member's_sign": {"agree": 3, "disagree": 0}, "on_each_pair's_order": {"agree": 2, "disagree": 0, "too_close_to_tell": 1}, "mean_difference": 11.3, "mean_absolute_difference_as_percent_of_the_mean_size": 9.0, "mean_absolute_difference_in_changes_between_members_as_percent_of_their_mean_size": 76.1}, "PBEsol against r²SCAN+rVV10": {"on_each_member's_sign": {"agree": 3, "disagree": 0}, "on_each_pair's_order": {"agree": 2, "disagree": 0, "too_close_to_tell": 1}, "mean_difference": 3.6, "mean_absolute_difference_as_percent_of_the_mean_size": 2.8, "mean_absolute_difference_in_changes_between_members_as_percent_of_their_mean_size": 100.0}, "LDA against r²SCAN+rVV10": {"on_each_member's_sign": {"agree": 3, "disagree": 0}, "on_each_pair's_order": {"agree": 2, "disagree": 0, "too_close_to_tell": 1}, "mean_difference": 1.03, "mean_absolute_difference_as_percent_of_the_mean_size": 1.0, "mean_absolute_difference_in_changes_between_members_as_percent_of_their_mean_size": 45.7}, "HSE06 against r²SCAN+rVV10": {"on_each_member's_sign": {"agree": 3, "disagree": 0}, "on_each_pair's_order": {"agree": 2, "disagree": 0, "too_close_to_tell": 1}, "mean_difference": 30.6, "mean_absolute_difference_as_percent_of_the_mean_size": 24.2, "mean_absolute_difference_in_changes_between_members_as_percent_of_their_mean_size": 167.4}}}, {"quantity": "the barrier on the lowest free path found, in meV per formula unit", "methods_and_checks": ["DFT, from structures that the learned potential PET-MAD proposed. Each semilocal functional has its own relaxations, and any other method is a single point on those of r²SCAN+rVV10. A barrier is its top over the starting state, so it leaves out the larger climb from any lower structure on the way. On a free path the rows of atoms needn't reverse in step, so its barrier depends on the cell's size. The main method is r²SCAN+rVV10. The other methods have only the saddle that is highest in the main one. Barriers have no measured values. The nearest checks against measurements follow, for r²SCAN+rVV10. The steepest slope of a uniform reversal's energy against its polarisation, on the route where it's least, against the coercive fields along c of (111) HfO2 films with Ce, Y or Zr: 7.7 times as large on 5 values (mark 50%). This missed our marks. Films switch by nuclei and moving walls."], "members": [{"member": "n = 0 (Zr32O64)", "note": "Its rows are in step at its top.", "r²SCAN+rVV10": 42.2, "r²SCAN": 40.8, "PBEsol": 41.6, "LDA": 38.3, "HSE06": 40.9}, {"member": "n = 1 (Zr30LaScO63)", "note": "Its own record lists a doubt. In r²SCAN and PBEsol no saddle was found near the free path's top, so it has no value there.", "r²SCAN+rVV10": 30.9, "LDA": 24.7, "HSE06": 26.8}, {"member": "n = 2 (Zr28La2Sc2O62)", "note": "Not every route had a reversed state to search towards. The free path began as the route with the layers changing roles. Its own record lists a doubt. Of two searches for the stress-free polar phase, before any neutral vacancy was added, the less distorted cell was kept, which lay 11% of the way to another phase or variant. The other, at 34%, was 7 meV per formula unit lower in r²SCAN+rVV10. On the route with the layers changing roles, in r²SCAN+rVV10, r²SCAN, PBEsol and LDA, an atom ends on another site than its own, as when it fills a vacancy. That hop is part of the route's energies and of the charge that it moves. The free path's top lies at 0.58 eV a cell in PET-MAD and 0.28 in r²SCAN+rVV10, where an atom has moved 0.45 Å from the path. So the search is a poor guide here, and it wasn't tested that this saddle still joins the two states.", "r²SCAN+rVV10": 8.8, "r²SCAN": 11.0, "PBEsol": 9.9, "LDA": 1.7, "HSE06": 11.4}], "agreement": {"margin": 2.0, "all methods": {"on_each_member's_sign": {"agree": 2, "disagree": 0, "too_close_to_tell": 1}, "on_each_pair's_order": {"agree": 3, "disagree": 0}}, "LDA against r²SCAN+rVV10": {"on_each_member's_sign": {"agree": 2, "disagree": 0, "too_close_to_tell": 1}, "on_each_pair's_order": {"agree": 3, "disagree": 0}, "mean_difference": -5.73, "mean_absolute_difference_as_percent_of_the_mean_size": 21.0, "mean_absolute_difference_in_changes_between_members_as_percent_of_their_mean_size": 9.6}, "HSE06 against r²SCAN+rVV10": {"on_each_member's_sign": {"agree": 3, "disagree": 0}, "on_each_pair's_order": {"agree": 3, "disagree": 0}, "mean_difference": -0.933, "mean_absolute_difference_as_percent_of_the_mean_size": 9.8, "mean_absolute_difference_in_changes_between_members_as_percent_of_their_mean_size": 20.1}, "r²SCAN against r²SCAN+rVV10": {"on_each_member's_sign": {"agree": 2, "disagree": 0}, "on_each_pair's_order": {"agree": 1, "disagree": 0}, "mean_difference": 0.4, "mean_absolute_difference_as_percent_of_the_mean_size": 7.1, "mean_absolute_difference_in_changes_between_members_as_percent_of_their_mean_size": 10.8}, "PBEsol against r²SCAN+rVV10": {"on_each_member's_sign": {"agree": 2, "disagree": 0}, "on_each_pair's_order": {"agree": 1, "disagree": 0}, "mean_difference": 0.25, "mean_absolute_difference_as_percent_of_the_mean_size": 3.3, "mean_absolute_difference_in_changes_between_members_as_percent_of_their_mean_size": 5.1}}}, {"quantity": "the polarisation that reverses by the tetragonal structure, in μC/cm²", "methods_and_checks": ["DFT, from structures that the learned potential PET-MAD proposed. Each semilocal functional has its own relaxations, and any other method is a single point on those of r²SCAN+rVV10. The nearest checks against measurements follow, for r²SCAN+rVV10. The polarisation by the tetragonal route, against spontaneous ones inferred from Y-doped HfO2 films: 12% off on 3 values (mark 20%). This met our marks. That polarisation, against √3 times the remanent one of (111) HfO2 films with Ce, Y or Zr: 2.1 times as large on 5 values (mark 20%); the changes are 46% off; 2 of 2 go the right way. This missed our marks. A remanent value counts only the part of a film that is polar and switches."], "members": [{"member": "n = 0 (Zr32O64)", "r²SCAN+rVV10": 53.7, "r²SCAN": 51.7, "PBEsol": 54.5, "LDA": 56.4}, {"member": "n = 1 (Zr30LaScO63)", "r²SCAN+rVV10": 48.1, "r²SCAN": 46.2, "PBEsol": 48.7, "LDA": 50.3}, {"member": "n = 2 (Zr28La2Sc2O62)", "note": "No value, as the reversed state relaxed to a structure nearer to the tetragonal phase."}], "agreement": {"margin": 0.3, "all methods": {"on_each_member's_sign": {"agree": 2, "disagree": 0}, "on_each_pair's_order": {"agree": 1, "disagree": 0}}, "r²SCAN against r²SCAN+rVV10": {"on_each_member's_sign": {"agree": 2, "disagree": 0}, "on_each_pair's_order": {"agree": 1, "disagree": 0}, "mean_difference": -1.95, "mean_absolute_difference_as_percent_of_the_mean_size": 3.8, "mean_absolute_difference_in_changes_between_members_as_percent_of_their_mean_size": 1.8}, "PBEsol against r²SCAN+rVV10": {"on_each_member's_sign": {"agree": 2, "disagree": 0}, "on_each_pair's_order": {"agree": 1, "disagree": 0}, "mean_difference": 0.7, "mean_absolute_difference_as_percent_of_the_mean_size": 1.4, "mean_absolute_difference_in_changes_between_members_as_percent_of_their_mean_size": 3.6}, "LDA against r²SCAN+rVV10": {"on_each_member's_sign": {"agree": 2, "disagree": 0}, "on_each_pair's_order": {"agree": 1, "disagree": 0}, "mean_difference": 2.45, "mean_absolute_difference_as_percent_of_the_mean_size": 4.8, "mean_absolute_difference_in_changes_between_members_as_percent_of_their_mean_size": 8.9}}}, {"quantity": "the polarisation that reverses across the cation planes, in μC/cm²", "methods_and_checks": ["DFT, from structures that the learned potential PET-MAD proposed. Each semilocal functional has its own relaxations, and any other method is a single point on those of r²SCAN+rVV10. The nearest checks against measurements follow, for r²SCAN+rVV10. The polarisation by the tetragonal route, against spontaneous ones inferred from Y-doped HfO2 films: 12% off on 3 values (mark 20%). This met our marks. That polarisation, against √3 times the remanent one of (111) HfO2 films with Ce, Y or Zr: 2.1 times as large on 5 values (mark 20%); the changes are 46% off; 2 of 2 go the right way. This missed our marks. A remanent value counts only the part of a film that is polar and switches."], "members": [{"member": "n = 0 (Zr32O64)", "r²SCAN+rVV10": 66.5, "r²SCAN": 67.8, "PBEsol": 66.2, "LDA": 66.1}, {"member": "n = 1 (Zr30LaScO63)", "r²SCAN+rVV10": 65.3, "r²SCAN": 66.7, "PBEsol": 65.4, "LDA": 65.4}, {"member": "n = 2 (Zr28La2Sc2O62)", "note": "Its own record lists a doubt. Of two searches for the stress-free polar phase, before any neutral vacancy was added, the less distorted cell was kept, which lay 11% of the way to another phase or variant. The other, at 34%, was 7 meV per formula unit lower in r²SCAN+rVV10.", "r²SCAN+rVV10": 68.0, "r²SCAN": 69.1, "PBEsol": 68.4, "LDA": 69.2}], "agreement": {"margin": 0.3, "all methods": {"on_each_member's_sign": {"agree": 3, "disagree": 0}, "on_each_pair's_order": {"agree": 3, "disagree": 0}}, "r²SCAN against r²SCAN+rVV10": {"on_each_member's_sign": {"agree": 3, "disagree": 0}, "on_each_pair's_order": {"agree": 3, "disagree": 0}, "mean_difference": 1.27, "mean_absolute_difference_as_percent_of_the_mean_size": 1.9, "mean_absolute_difference_in_changes_between_members_as_percent_of_their_mean_size": 11.1}, "PBEsol against r²SCAN+rVV10": {"on_each_member's_sign": {"agree": 3, "disagree": 0}, "on_each_pair's_order": {"agree": 3, "disagree": 0}, "mean_difference": 0.0667, "mean_absolute_difference_as_percent_of_the_mean_size": 0.4, "mean_absolute_difference_in_changes_between_members_as_percent_of_their_mean_size": 25.9}, "LDA against r²SCAN+rVV10": {"on_each_member's_sign": {"agree": 3, "disagree": 0}, "on_each_pair's_order": {"agree": 3, "disagree": 0}, "mean_difference": 0.3, "mean_absolute_difference_as_percent_of_the_mean_size": 0.9, "mean_absolute_difference_in_changes_between_members_as_percent_of_their_mean_size": 59.3}}}]}